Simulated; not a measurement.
{"formula": "AlTaO4", "space_group": "Pbcn", "property": "barrier to an ion's migration", "of": {"ion": "Al", "charge": 3, "mechanism": "vacancy", "path": "the easiest"}, "method": {"name": "r²SCAN in a supercell, on paths from nudged elastic bands in the learned potential PET-MAD", "program": "The DFT code, with UPET 0.3.1 and ASE 3.30 for the paths"}, "notes": ["The barrier is the least energy, above the lowest form of one isolated vacancy, at which the hops that were found join into an endless path. The energy to make the vacancy, its binding to other defects, and zero-point motion are left out.", "The supercell has 96 atoms and repeats every 9.5 Å, with the crystal's lattice held. The vacancy is made by removing Al³⁺, against a uniform background charge, so no polaron goes with it. A real vacancy may take a lower charge than that.", "The potential's own values and the size corrections come from structures that the learned potential PET-MAD relaxed and DFT didn't. The potential was trained on r²SCAN, and has no notion of charge.", "Each energy has its own size correction, for the strain between the defect and its periodic copies, which the potential finds in a cell of 288 atoms. By a sum over point charges, the charge's interaction with its copies makes the barrier too high by about 0.9 eV divided by the static permittivity, which wasn't calculated.", "Fixed settings of the search for hops, unless a run says otherwise: BFGS relaxes the defect's forms to 0.015 eV/Å or for 150 steps, whichever comes first. A band starts with 5 to 9 images between its ends, and has springs of 1 eV/Å² and the improved tangent. FIRE moves it to 0.3 eV/Å or for 25 steps, and then, with its top image climbing and looser limits for the others, to 0.04 eV/Å or for 80 steps. A band that passes a resting place is split there. A top image that hasn't settled is then moved on its own, by BFGS. A hop is given up if its ends relax to other places, if over 0.12 eV/Å is left on its top image, or if an atom jumps over 2.2 Å between images. In a larger cell BFGS relaxes each form and saddle to 0.01 eV/Å or for 110 steps, with a saddle kept from moving along its band. Any band still running 120 minutes into the search is stopped, and so is any relaxation at 180 minutes.", "Fixed settings of DFT's correction of a hop: it takes up to 10 quasi-Newton steps, which start from the potential's force constants and move no atom over 0.2 Å. They end once the next is predicted to change the energy by under 0.02 eV, or 0.06 after the last that is allowed, and that change is added. A saddle whose first forces reach 0.15 eV/Å (rms) is also tested by a step off it, if any step is left.", "The values leave out spin–orbit coupling.", "The remaining notes are on the crystal's structure and ground state.", "In a wide-gap oxide of Ti, V, Nb, Ta, Mo or W, the gap in r²SCAN is typically 0 to 15% below the measured edge of absorption, by our tests."], "caution": "Some of these results are doubtful; see the notes after them.", "values": {"barrier_eV": 1.79, "path_crosses_the_crystal": "along c", "hops_calculated_in_DFT": [{"between": "two Al sites", "length_Å": 2.8, "direction": "in the bc plane", "saddle_above_the_lowest_form_eV": 1.79}], "neighbours_of_the_moving_ion": {"at_the_limiting_saddle": "3 O at 1.67 to 1.76 Å", "nearest_other_atom_there": "O at 2.22 Å", "nearest_O_there_had_they_not_moved": "1.38 to 1.74 Å", "nearest_O_when_it_is_on_its_lattice_site": "6 at 1.88 to 1.92 Å"}, "size_correction_in_the_barrier_eV": 0.0, "by_the_learned_potential_alone": {"barrier_eV": 1.68, "energies_along_the_limiting_hop_without_size_correction_eV": [0.0, 0.24, 1.05, 1.55, 1.28, 1.68, 1.1, 0.25, 0.0], "limiting_hop_bows_by_Å": 0.7}}, "structure": {"cell": {"a": 4.473, "b": 11.286, "c": 4.759}, "sites": [["Al", "4c", 0, 0.0651, 0.25], ["Ta", "4c", 0, 0.3319, 0.25], ["O", "8d", 0.2261, 0.1873, 0.081], ["O", "8d", 0.2329, 0.0573, 0.5771]], "relaxed_in": "r²SCAN", "starting_structure": "a measured one from the Crystallography Open Database"}, "ground_state": {"method": "r²SCAN", "program": "dft", "energy_above_hull_meV_per_atom": 0, "magnetic_order": "none"}, "notes_on_the_results": {"notes": ["In the potential, and before any correction for the cell's size, the limiting hop has a resting place on the way, 0.40 eV below the saddle.", "On the potential's vacancy and saddle, r²SCAN found forces of 0.51 eV/Å (rms). Relaxing them in r²SCAN moved atoms by up to 0.04 Å. That took 4 steps for the vacancy and 4 steps for the saddle.", "By the potential alone, on structures that it relaxed and with its size corrections, joining hops into one network in the ac plane takes 0.60 eV more than its own easiest path.", "Joining hops into one network in all three directions takes 5.12 eV, by a calculation that rests partly on structures which only the potential relaxed.", "In the supercell the potential has 1.68 eV for the saddle that limits its own easiest path, and on the same structures, with no atom moved, a second potential, PET-OMat, has 1.82 eV.", "The search follows a limited number of forms and hops, and can miss a lower path. Of 6 candidate hops, 4 were followed to a saddle."]}, "run_times": {"this_property": ["The learned potential PET-MAD, relaxations and nudged elastic bands for a vacancy's hops (95 atoms, at least 4 paths, minima and saddles relaxed again with 287 atoms): 37 min on 16 vCPUs (AMD EPYC).", "The learned potential PET-MAD, finite-difference Hessian to precondition DFT's steps, 2 runs (95 atoms): 1.9 min each on 4 vCPUs (AMD EPYC).", "r²SCAN single point, 11 runs (95 atoms, 1 k-point, charged cell): 22 to 53 s each on 4 vCPUs, summing to 6.4 min.", "Together these used 11 vCPU-hours."]}}